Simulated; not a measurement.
{"formula": "Hf7ZrO16", "space_group": "P1", "property": "surface energy and band edges", "of": {"face": "(0 0 1)", "terminations": ["2 O, with 2 O at 0.52 Å and HfZr at 1.05 Å beneath it as cut", "2 O, with 2 O at 0.52 Å, 2 Hf at 1.05 Å, 2 Hf at 1.39 Å, 2 O at 1.92 Å, 2 O at 2.43 Å, 2 O at 2.62 Å, 2 O at 3.15 Å and 2 Hf at 3.67 Å beneath it as cut"]}, "method": {"name": "r²SCAN on a slab, with HSE06 for the band edges that are marked so", "program": "dft", "known_error": "In our tests on ten faces, ionisation energies were on average 0.4 eV off in HSE06 and 0.8 in r²SCAN, and up to 1.1 and 1.7 too low (MgO), and seven faces' affinities 0.3 and 0.4 eV off on average, and up to 0.9 and 1.2; the surface energy is untested."}, "notes": ["The band edges are the crystal's own, and leave out the face's states in the gap, which either side may hold.", "The cut parts a slightly buckled plane of atoms, and a face that ends in the whole plane can have very different values.", "The cut breaks 19.6 Hf–O (2.13 to 2.25 Å) and 3.9 Zr–O (2.15 to 2.26 Å) bonds per nm², for the two new faces together.", "The slab's two sides differ, so its energy and stress are their means, and any pair of numbers is in the order of the terminations.", "The slab is bare and stoichiometric. A learned potential (PET-OMat) chose its cut and starting positions, from which r²SCAN relaxed it, with its middle held. A reconstruction may have been missed.", "The values leave out spin–orbit coupling.", "The remaining notes are on the crystal's structure and ground state.", "The gap in r²SCAN is typically 20 to 30% too narrow, by our tests."], "structure": {"cell": {"a": 7.137, "b": 7.146, "c": 7.276, "alpha": 119.25, "beta": 119.16, "gamma": 90.33}, "sites": [["Hf", "1a", 0, 0, 0], ["Hf", "1a", 0.0167, 0.0165, 0.4999], ["Hf", "1a", 0.0326, 0.5323, 0.5653], ["Hf", "1a", 0.0493, 0.5493, 0.065], ["Hf", "1a", 0.4997, 0.4991, 0.0001], ["Hf", "1a", 0.5324, 0.0313, 0.5646], ["Hf", "1a", 0.5497, 0.0486, 0.0646], ["Zr", "1a", 0.5174, 0.5161, 0.5013], ["O", "1a", 0.0004, 0.8604, 0.6645], ["O", "1a", 0.1216, 0.3709, 0.7642], ["O", "1a", 0.1782, 0.928, 0.3012], ["O", "1a", 0.1861, 0.5481, 0.398], ["O", "1a", 0.3207, 0.1787, 0.1639], ["O", "1a", 0.3693, 0.7268, 0.8975], ["O", "1a", 0.389, 0.1384, 0.8005], ["O", "1a", 0.4096, 0.6602, 0.2634], ["O", "1a", 0.5011, 0.359, 0.6654], ["O", "1a", 0.6224, 0.8726, 0.7653], ["O", "1a", 0.6784, 0.4272, 0.2992], ["O", "1a", 0.6877, 0.0481, 0.3991], ["O", "1a", 0.8202, 0.6811, 0.1643], ["O", "1a", 0.8688, 0.2279, 0.8988], ["O", "1a", 0.8918, 0.6402, 0.802], ["O", "1a", 0.9104, 0.1598, 0.2646]], "relaxed_in": "r²SCAN", "starting_structure": "an ordered model of a disordered alloy, made by putting other elements into a structure from the Materials Project or the Crystallography Open Database and relaxing it with the learned potential PET-OMat", "slab": {"atoms": 72, "thickness_A": 15.8, "surface_cell": {"a": 7.14, "b": 7.15, "gamma": 90.3}}}, "values": {"mean_surface_energy_J_per_m2": 1.67, "ionisation_energy_eV": [7.99, 7.92], "electron_affinity_eV": [3.21, 3.15], "ionisation_energy_hse06_eV": [8.75, 8.67], "electron_affinity_hse06_eV": [2.84, 2.77], "filled_surface_states_above_valence_top_eV": 0.41, "mean_tensile_surface_stress_averaged_over_directions_N_per_m": 2.0, "outer_atoms_move_out_from_slab_middle_A": [{"O": -0.16}, {"O": -0.16}]}, "ground_state": {"method": "r²SCAN", "program": "dft", "energy_above_hull_meV_per_atom": 20, "magnetic_order": "none"}, "notes_on_the_results": {"notes": ["Another cut of this face gives 1.69 J/m², as the mean of its two sides."]}, "run_times": {"this_property": ["The learned potential PET-OMat, first guess at the structure, which DFT may not use (24 atoms): 11 s on 4 vCPUs (Intel Xeon).", "The learned potential PET-OMat, screening and relaxations of candidate slabs, 6 runs (at most 128 atoms): from 76 s (1 face) to 4.9 min (13 faces) on 16 vCPUs, summing to 19 min.", "r²SCAN single point, 49 runs: from 21 s (96 atoms, 2 k-points, cell with vacuum) to 22 min (144 atoms, 40 k-points, cell with vacuum) on 16 vCPUs (AMD EPYC), summing to 3.9 h.", "r²SCAN single point, 8 runs: from 21 s to 46 s (both of those: 24 atoms, 45 k-points) on 4 vCPUs (AMD EPYC), summing to 4.4 min.", "r²SCAN relaxation in a fixed cell, 8 runs (cell with vacuum): from 30 s (48 atoms, 9 k-points, 5 steps) to 6.1 min (144 atoms, 6 k-points, 8 steps) on 16 vCPUs (AMD EPYC), summing to 16 min.", "r²SCAN single point with band energies, 4 runs (cell with vacuum): from 83 s (72 atoms, 9 k-points, bands at 20 k-points) to 6.4 min (144 atoms, 6 k-points, bands at 17 k-points) on 16 vCPUs (AMD EPYC), summing to 14 min.", "r²SCAN single point with band energies (24 atoms, 3×3×3 k-mesh, bands at 1 k-point): 26 s on 4 vCPUs (AMD EPYC).", "HSE06 single point with band energies (24 atoms, 3×3×3 k-mesh, bands at 3 k-points): 58 s on 16 vCPUs (AMD EPYC).", "HSE06 single point, 3 runs (cell with vacuum): from 12 min (48 atoms, 4 k-points) to 97 min (96 atoms, 2 k-points) on 16 vCPUs (AMD EPYC), summing to 2.0 h.", "HSE06 single point, unfinished (72 atoms, 4 k-points, cell with vacuum): 5.0 h on 16 vCPUs (AMD EPYC).", "Together these used 190 vCPU-hours.", "These runs were for 15 cuts of its faces together."]}}